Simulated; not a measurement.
{"formula": "V13Mn2", "space_group": "P-1", "property": "orbital make-up of the electronic states", "method": {"name": "r²SCAN, with Löwdin's projections of the states", "program": "our DFT code", "known_error": "In our tests on 61 crystals, our DFT code and VASP agreed within 0.05 eV on a centre and 1 point on a share nine times in ten, but another choice of orbitals often changes a share by 10 to 60% of itself, and typically moves a centre by 0.1 eV, or by 0.3 for an early metal's d and 0.7 for a metal's p."}, "notes": ["Our DFT code projects the states on free atoms' orbitals, made orthogonal by Löwdin's method, and our own script averages over energy, so counts and shares are approximate.", "A shell's centre is the mean energy of the middle 80% of its filled states, over all its element's atoms, and its marks are the means around their 10% and 90% points. Its count includes its share of the bonds, so a formally empty shell has one too.", "Energies are from the Fermi level, and states are counted down to −12 eV, or −17 for V 3d. A shell may have gaps between its marks, so its centre is a mean and needn't be a level. Weight in a distant band can pull a mark far out, and the centre too.", "Densities of states are of both spins, and are converged to about 5%, except beside narrow peaks and in dips. Those at the Fermi level are averaged over about 0.1 eV, so beside a steep edge they take in its tail.", "The rest of the states lies in shells that aren't named, such as most elements' outer s, or in no orbital, as between the atoms. Most metals' empty p shells aren't projected on, so their neighbours' counts and shares take in part of that weight."], "caution": "The crystal's structure or ground state is in some doubt; see the notes after the results.", "structure": {"cell": {"a": 4.898, "b": 6.613, "c": 6.608, "alpha": 66.26, "beta": 81.69, "gamma": 81.45}, "sites": [["V", "1a", 0, 0, 0], ["V", "2i", 0.0646, 0.7275, 0.4033], ["V", "2i", 0.1954, 0.207, 0.1946], ["V", "2i", 0.2675, 0.9377, 0.5982], ["V", "2i", 0.3215, 0.6637, -0.0001], ["V", "2i", 0.4146, 0.4027, 0.3923], ["V", "2i", 0.4617, 0.1397, 0.8002], ["Mn", "2i", 0.1335, 0.4673, 0.799]], "relaxed_in": "r²SCAN", "starting_structure": "a calculated one from the Alexandria database"}, "values": {"filled_shells": {"V 3d": {"electrons_per_atom": 4.0, "centre_eV": -1.5, "lower_mark_eV": -3.1, "upper_mark_eV": -0.3}, "Mn 3d": {"electrons_per_atom": 6.0, "centre_eV": -1.8, "lower_mark_eV": -3.1, "upper_mark_eV": -0.6}}, "states_at_the_fermi_level_per_eV_per_atom": 1.14, "mean_states_per_eV_per_atom_in_ranges_from_the_fermi_level": {"−1.5 to 0 eV": 1.61, "−0.3 to 0 eV": 1.39, "0 to 0.3 eV": 0.94, "0 to 1.5 eV": 0.81}, "shares_at_the_fermi_level_percent": {"V 3d": 80, "Mn 3d": 6, "the rest": 14}, "states_at_the_fermi_level_per_eV_per_atom_of_its_element": {"V 3d": 1.05, "Mn 3d": 0.53}}, "ground_state": {"method": "r²SCAN", "program": "our DFT code", "energy_above_hull_meV_per_atom": 14, "magnetic_order": "ferrimagnetic"}, "notes_on_the_results": {"notes": ["Within 1.5 eV of the Fermi level the density of states, per eV and atom and averaged over about 0.1 eV, is highest (1.84) at the lower end of that range. Within 1.5 eV of the Fermi level it is lowest (0.51) at +0.75 eV.", "The remaining notes are on the crystal's structure and ground state.", "DFT often gives a metal weak moments that the real one lacks, so this one's may not be real."]}, "run_times": {"this_property": ["Our DFT code, r²SCAN single point with density of states (15 atoms, 288 k-points, 1,694-point k-mesh for the density of states, spin-polarised): 6.5 min on 16 vCPUs (AMD EPYC)."]}}